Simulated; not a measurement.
{"formula": "Cd7ZnTe8", "space_group": "F-43m", "property": "surface energy and band edges", "of": {"face": "(3 3 1)", "terminations": ["Cd3Zn, with 3 Te at 0.37 Å beneath it as cut", "4 Te, with 4 Cd at 0.34 Å beneath it as cut"]}, "method": {"name": "r²SCAN+rVV10 on a slab", "program": "dft"}, "notes": ["The cut breaks 6.0 Cd–Te (2.80 to 2.83 Å) and 0.5 Zn–Te (2.68 Å) bonds per nm², for the two new faces together.", "The slab's two sides differ, so its energy and stress are their means, and any pair of numbers is in the order of the terminations.", "The slab is bare and stoichiometric. A learned potential (PET-OMat) chose its cut.", "The values leave out spin–orbit coupling.", "The remaining notes are on the crystal's structure and ground state.", "Without spin–orbit coupling, a narrow gap in r²SCAN+rVV10 of a compound of Sb, Te, Hg or Tl can be too wide as well as too narrow.", "With spin–orbit coupling a gap in r²SCAN+rVV10 is usually too narrow, so it needn't be nearer the real one than the gap without."], "caution": "Some of these results are doubtful; see the notes after them.", "values": {"mean_surface_energy_J_per_m2": null, "ionisation_energy_eV": null, "electron_affinity_eV": null}, "structure": {"cell": {"a": 12.924}, "sites": [["Cd", "4a", 0, 0, 0], ["Cd", "24g", 0.0015, 0.25, 0.25], ["Zn", "4b", 0.5, 0.5, 0.5], ["Te", "16e", 0.3804, 0.3804, 0.3804], ["Te", "16e", 0.8749, 0.8749, 0.8749]], "relaxed_in": "r²SCAN+rVV10", "starting_structure": "an ordered model of a disordered alloy, made by putting other elements into a structure from the Materials Project or the Crystallography Open Database and relaxing it with the learned potential PET-OMat", "slab": {"atoms": 96, "thickness_A": 17.8, "surface_cell": {"a": 9.14, "b": 20.43, "gamma": 77.1}}}, "ground_state": {"method": "r²SCAN+rVV10", "program": "dft", "energy_above_hull_meV_per_atom": 7, "magnetic_order": "none"}, "notes_on_the_results": {"notes": ["As cut, the slab seems to have an electric field inside, from a polar cut or from charge that passes between its sides, and it wasn't relaxed. Another termination of this face needn't have one. Such a field tilts a slab's levels, and makes its energy depend on its thickness. So its figures are unreliable, and none is given as a value.", "The remaining notes are on the crystal's structure and ground state.", "The ground state's band edges weren't searched for again with spin–orbit coupling, so its gap with that may be too wide."], "on_the_method": {"known_error": "None applies, since it gives no value."}}, "run_times": {"this_property": ["The learned potential PET-OMat, first guess at the structure, which DFT may not use (16 atoms): 8 s on 4 vCPUs (AMD EPYC).", "The learned potential PET-OMat, screening and relaxations of candidate slabs, 4 runs (at most 128 atoms): from 57 s (1 face) to 3.3 min (7 faces) on 16 vCPUs, summing to 7.5 min.", "r²SCAN+rVV10 single point, 27 runs: from 14 s (16 atoms, 36 k-points) to 10 min (96 atoms, 20 k-points, cell with vacuum) on 16 vCPUs, summing to 70 min.", "r²SCAN+rVV10 single point, 5 runs: from 27 s (16 atoms, 36 k-points) to 62 s (16 atoms, 72 k-points) on 4 vCPUs (AMD EPYC), summing to 3.7 min.", "r²SCAN+rVV10 relaxation in a fixed cell, 10 runs (4 k-points, cell with vacuum): from 34 s (32 atoms, 6 steps) to 4.4 min (96 atoms, 6 steps) on 16 vCPUs (AMD EPYC), summing to 22 min.", "r²SCAN+rVV10 single point with band energies, 5 runs (cell with vacuum): from 42 s (48 atoms, 9 k-points, bands at 8 k-points) to 9.1 min (96 atoms, 6 k-points, bands at 14 k-points) on 16 vCPUs, summing to 28 min.", "r²SCAN+rVV10 single point with band energies, 2 runs (16 atoms, bands at 1 k-point): 10 s (16 k-points) and 14 s (3×3×3 k-mesh) on 4 vCPUs (AMD EPYC).", "HSE06 single point (16 atoms, 3×3×3 k-mesh): 25 s on 16 vCPUs (AMD EPYC).", "HSE06 single point, 3 runs (cell with vacuum): from 22 min (32 atoms, 4 k-points) to 45 min (48 atoms, 2 k-points) on 16 vCPUs (AMD EPYC), summing to 91 min.", "HSE06 single point, 2 runs (64 atoms, 4 k-points, cell with vacuum): 2.0 to 4.0 h each on 32 vCPUs.", "Together these used 252 vCPU-hours.", "These runs were for 8 cuts of its faces together."]}}